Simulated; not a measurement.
{"formula": "Co2Si", "space_group": "Pnma", "property": "dilute substitutional solute", "of": {"solute": "Ga"}, "method": {"name": "r²SCAN supercell, relaxed in a fixed cell and corrected for its strain", "program": "dft", "known_error": "In pure non-magnetic metals, plain r²SCAN missed 22 measured heats of solution by 0.13 eV on average and up to 0.5, 32 changes of volume by 0.6 Å³ and up to 3.8, with transition metals' the worst, and 18 bindings with a vacancy by 0.07 eV and up to 0.2, and all three heats at saturation were 0.3 to 0.7 eV too high; no compound was checked; no magnet was checked in this functional."}, "notes": ["One atom of Ga took the place of one of Si or Co in a ferromagnetic supercell of 72 atoms that repeats every 9.3 Å, and the atoms were relaxed in the fixed cell. Each of three unlike sites was calculated.", "No site between the atoms was calculated. Each relaxation kept its starting symmetry, so a lower form with less would have been missed. Zero-point motion and the entropy of vibrations are left out.", "An element's sites are numbered in the order in which the structure lists them.", "The remaining notes are on the crystal's structure and ground state.", "r²SCAN puts the magnetic metals Cr, Fe and Co too low in energy beside many of their compounds, so one that has been made can seem unstable, most of all where that element is among its competing phases.", "r²SCAN can give a metal moments that are too large, or that the real one lacks, and can choose the wrong order."], "caution": "The crystal's structure or ground state is in some doubt; see the notes after the results.", "values": {"replaces": "Si", "heat_of_solution_from_its_element_eV": 0.19, "chemical_potential_of_the_replaced_atom_for_that_heat_from_its_element_eV": -0.96, "heat_of_solution_at_saturation_eV": 0.57, "change_of_volume_Å3_per_solute_atom": 2.8}, "structure": {"cell": {"a": 4.853, "b": 3.705, "c": 6.966}, "sites": [["Co", "4c", 0.0353, 0.25, 0.2211], ["Co", "4c", 0.1726, 0.25, 0.5633], ["Si", "4c", 0.201, 0.25, 0.8961]], "relaxed_in": "r²SCAN", "starting_structure": "a measured one from the Crystallography Open Database"}, "ground_state": {"method": "r²SCAN", "program": "dft", "energy_above_hull_meV_per_atom": 4, "magnetic_order": "ferromagnetic"}, "notes_on_the_results": {"notes": ["Its heat of solution on Si is 0.19 eV, counted from α-Ga (space group Cmce). That is for the growth of the host that favours the solute most, with a chemical potential, counted from the element at 0 K, of −0.96 eV for Si, in equilibrium with solid Co₃Si (structure by analogy). It would be 0.61 eV on Co1 and 1.01 eV on Co2, in the growth that favours each. At saturation the heat on Si is 0.57 eV, with chemical potentials, counted from the elements at 0 K, of −0.38 eV for Ga and −0.96 eV for Si, in equilibrium with solid Co₃Si (structure by analogy) and solid CoGa from the Materials Project. That heat depends on how stable solid Co₃Si really is, for which only a predicted structure was used. The higher that is, the less dissolves.", "Relaxing moves the nearest atoms: 10 Co by 0.04 Å outwards on average. By the cell's stress and the host's bulk modulus, each atom of Ga would swell the crystal by 2.8 Å³, or 27% of a mean atom's volume. The Ga has next to no moment. It changes the crystal's net moment by +0.34 μB.", "The remaining notes are on the crystal's structure and ground state.", "Learned potentials relaxed some other structures of this formula and put them higher, and DFT didn't calculate them, so one may still be lower."]}, "run_times": {"this_property": ["Choice of a supercell: 2 s on 16 vCPUs (AMD EPYC).", "r²SCAN single point, 3 runs (12 atoms, 1,152 k-points, spin-polarised): 69 s to 2.6 min each on 16 vCPUs (AMD EPYC), summing to 5.5 min.", "r²SCAN single point, 3 runs (72 atoms, 192 k-points, spin-polarised): 9.3 to 11 min each on 32 vCPUs (AMD EPYC), summing to 31 min.", "r²SCAN relaxation in a fixed cell, 6 runs (72 atoms, 24 k-points, spin-polarised): from 3.6 min (4 steps) to 5.5 min (5 steps) on 16 vCPUs (AMD EPYC), summing to 27 min.", "Together these used 25 vCPU-hours.", "Its runs, timed or not, include those on the perfect crystal, but not any shared ones behind its elements' energies and its competing phases."]}}